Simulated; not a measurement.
{"formula": "PtCu3Zn4", "space_group": "Pmma", "property": "Bader charges", "method": {"name": "r²SCAN, with Bader's analysis of the density", "program": "our DFT code", "known_error": "In our tests on over 100 crystals, our DFT code's and VASP's mean charges of an element differed by 0.01 e in the median, and by about 0.3 e at most, in perchlorates, where our DFT code's match a calculation with all the electrons."}, "notes": ["Sites are numbered by element in the order of the structure's list, and are given only where an element's atoms differ by 0.05 e or more.", "A Bader charge is not an oxidation state: in a salt it's usually smaller, and in an alloy it also counts how the atoms share the space.", "Our own script averages the atoms' charges, and gives any maximum of the density on a bond between two like atoms of a non-metal or metalloid to those atoms.", "Electrons between the atoms, as in an electride, count as an atom's unless the density has a maximum there.", "The values leave out spin–orbit coupling."], "structure": {"cell": {"a": 8.577, "b": 5.511, "c": 4.396}, "sites": [["Pt", "2a", 0, 0, 0], ["Cu", "2b", 0, 0.5, 0], ["Cu", "2e", 0.25, 0, 0.3898], ["Cu", "2f", 0.25, 0.5, 0.384], ["Zn", "4h", 0, 0.2568, 0.5], ["Zn", "4k", 0.25, 0.2568, 0.8902]], "relaxed_in": "r²SCAN", "starting_structure": "a calculated one from the Alexandria database"}, "values": {"mean_charges_e": {"Pt": -1.02, "Cu": -0.07, "Zn": 0.31}, "charges_of_unlike_sites_e": {"Cu1": -0.02, "Cu2": 0.0, "Cu3": -0.19}, "mean_basin_volumes_Å3": {"Pt": 19.3, "Cu": 12.5, "Zn": 11.8}}, "ground_state": {"method": "r²SCAN", "program": "our DFT code", "energy_above_hull_meV_per_atom": 21, "magnetic_order": "none"}, "run_times": {"this_property": ["Our DFT code, r²SCAN single point with Bader charges (16 atoms, 450 k-points): 16 s on 16 vCPUs (AMD EPYC)."]}}